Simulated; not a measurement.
{"step": "CF3CHCHC(CF3)O* → CF3CCHC(CF3)O* + H*", "face": "θ-CuAl₂(101)", "about": "Part of a network of reactions for the thermal atomic layer deposition of CuAl2 on itself. The slab was cut from the crystal at rev-vdW-DF2's lattice (a = 6.044, c = 4.870 Å), and is 6.3 Å thick, with its lowest 42% of atoms held and Al and Cu outermost. In rev-vdW-DF2 its surface energy is 20% above that of the lowest face that was tried, (001), at chemical potentials midway between those of the film's equilibria with its two neighbouring solids. In rev-vdW-DF2's tests of this slab with Cl, CO and an adatom, a finer k-mesh than the energies' moved an energy of adsorption by up to 0.03 eV (2.5%), a wider cell (where the site was the same) by 0.01 eV (1.1%), and more held layers by 0.11 eV (10.4%), where the percentages are of those energies' mean size. By rev-vdW-DF2's static energies this ending would take up more Al even at the film's Al-poor limit, so a lone fragment here binds to a face that would probably be partly covered. The film is taken to be this form of the crystal, though it may grow in another, or be amorphous.", "method": "Plane-wave PAW DFT in our DFT code. rev-vdW-DF2 made the structures and vibrations, from starts that learned potentials proposed, and r²SCAN+rVV10, optB88-vdW and RPBE are single points on those structures. optB88-vdW is close kin to rev-vdW-DF2, so their agreement shows little, and RPBE has no dispersion, so it binds large fragments too weakly. A star marks what is adsorbed. Each fragment is alone in its cell on a clean face, where a film that grows is crowded and rough. Energies are electronic, with no zero-point energy unless they say so. The slab is Al64Cu32, with its lowest 40 atoms held, in a cell of 1.88 nm² by 25 Å, with a dipole correction. Its k-mesh is 2×2 shifted for structures and 2×2 shifted for energies, which are extrapolated from a Gaussian smearing of 0.2 eV. Each energy had a search for lower electronic states. rev-vdW-DF2's also tested for a magnet, and the other methods have spin only where it found one. Wavenumbers are with the slab held still, so by the reduced mass the stretch of a bond to one of its atoms is too low, by up to about half where that atom is much the lighter. Reactants and products are each at their lowest found, and apart, from runs that aren't among those timed here. Free molecules and solids were relaxed in rev-vdW-DF2 too, in cells and meshes of their own, and each method has one cutoff for them and the slab. Atoms count as bonded within 1.22 times the sum of their covalent radii plus 0.1 Å, and hollows of different stacking aren't told apart.", "search": "The learned potential PET-MAD began 18 scans and 40 guesses with the bonds half made, and refined the lowest, which it also tried at 24 other places. Another learned potential climbed from 32 copies of the lowest tops. DFT tried 4 of the lowest paths, and a lower one may exist. Moves between sites and conformers are taken to be faster than the step. One calculator jumped between all these structures, which is the likely cause of any warning on its trajectory's energy.", "known_errors": ["Against 15 barriers of small molecules on Ru, Rh, Ir and NiAl, derived from measurements (three are those of functionals that match molecular beams, one of them RPBE), the mean absolute error was 0.41 eV (46% of the mean size) in rev-vdW-DF2, 0.50 (55%) in r²SCAN+rVV10, 0.35 (39%) in optB88-vdW and 0.16 (18%) in RPBE. On average rev-vdW-DF2 put the 7 from the gas 0.56 eV (77%) too low, the 5 splittings on the surface 0.29 eV (31%) too low and the 3 recombinations 0.28 eV (22%) too high. In rev-vdW-DF2, 29 differences between them of over 0.2 eV (0.87 on average) were 58% off, and 86% had the right sign. So rev-vdW-DF2 missed our pass mark (0.2 eV and 25%, with differences under 50% off and 85% right in sign). RPBE met it. Trends between faces are barely tested. No measured case had a halogen, a precursor or a large ligand, or was on Mo or a silicide.", "A random 162 steps were searched again on PET-MAD alone, about three times as hard and from another seed. In rev-vdW-DF2 its top was over 0.1 eV lower (about 14% of a typical barrier) in 24, and that much higher in 11. Only 10 of the lower ones were converged saddles that lead to the products, and those were at most 0.5 eV lower.", "As a test of the program alone, VASP made r²SCAN+rVV10 single points on the same structures for 1099 steps of smaller fragments without spin. Its barriers differed from our DFT code's by a mean 0.004 eV (0.6% of their mean size), and by at most 0.03."], "outcome": "The top is a saddle that was converged on DFT's forces, with a negative curvature along its mode. DFT relaxations from its two sides gave the structures before and after it. Those could stop at 0.05 eV/Å, so either may be a shelf and no true minimum.", "top_above_the_reactants_eV": {"rev-vdW-DF2": 1.32, "r²SCAN+rVV10": 1.42, "optB88-vdW": 1.38, "RPBE": 1.53, "range": "0.21 eV, 15% of their mean size (0.10 eV without RPBE)"}, "top_above_the_free_molecule_eV": {"rev-vdW-DF2": -0.92, "r²SCAN+rVV10": -1.1, "optB88-vdW": -1.04, "RPBE": 0.5, "range": "1.60 eV, 180% of their mean size (0.18 eV without RPBE)", "signs": "differ, but only by RPBE's"}, "reaction_energy_eV": {"rev-vdW-DF2": 0.19, "r²SCAN+rVV10": 0.2, "optB88-vdW": 0.18, "RPBE": 0.44, "range": "0.26 eV, 103% of their mean size (0.02 eV without RPBE)", "signs": "agree"}, "rates": {"about": "By transition-state theory, at kT/h over the highest in free energy of the top and the two sides, with no tunnelling, diffusion or count of equivalent paths. Where two fragments meet, a constant is per site, and is to be multiplied by both coverages. The adsorbate's atoms vibrate harmonically on a rigid slab, with imaginary modes and those under 50 cm⁻¹ raised to that, which understates the entropy of what is loosely bound.", "°C": [200, 300, 400], "forward": {"rev-vdW-DF2_zero_point_change_to_the_top_eV": -0.18, "rev-vdW-DF2_prefactor_over_the_top_at_300_°C_per_s": "8.4e+12", "log10_rate_constant_per_s": {"rev-vdW-DF2": [0.6, 2.8, 4.4], "r²SCAN+rVV10": [-0.4, 2.0, 3.7], "optB88-vdW": [0.0, 2.4, 4.0], "RPBE": [-1.6, 1.0, 2.9], "range": [2.2, 1.8, 1.5], "range_without_RPBE": [1.0, 0.8, 0.7]}}, "backward": {"rev-vdW-DF2_zero_point_change_to_the_top_eV": -0.03, "rev-vdW-DF2_prefactor_over_the_top_at_300_°C_per_s": "1.5e+13", "log10_rate_constant_per_s": {"rev-vdW-DF2": [1.4, 3.5, 5.0], "r²SCAN+rVV10": [0.5, 2.7, 4.3], "optB88-vdW": [0.7, 2.9, 4.5], "RPBE": [1.8, 3.8, 5.2], "range": [1.3, 1.1, 0.9], "range_without_RPBE": [0.9, 0.8, 0.7]}}, "from_the_gas": {"about": "Of an ideal gas that is trapped at every collision, and then either leaves or takes this step, on 15 sites a nm².", "collisions_per_site_and_s_at_10_Pa": [5800.0, 5300.0, 4900.0], "log10_chance_per_collision": {"rev-vdW-DF2": [0.0, 0.0, 0.0], "r²SCAN+rVV10": [0.0, 0.0, 0.0], "optB88-vdW": [0.0, 0.0, 0.0], "RPBE": [-10.2, -9.4, -8.8], "range": [10.2, 9.4, 8.8], "range_without_RPBE": [0.0, 0.0, 0.0]}}}, "in_rev-vdW-DF2": {"apart": {"CF3CHCHC(CF3)O*": "O to 1 Al; C to 1 Al", "H*": "H to 1 Al and 1 Cu", "CF3CCHC(CF3)O*": "O to 2 Al; C to 1 Al and 1 Cu"}, "along_the_path": {"before": {"eV_against_the_top_on_the_structures_mesh": -1.3, "parting_C5–H6_Å": 1.11, "bonded": "O to 2 Al; C to 1 Al"}, "top": {"eV_against_the_top_on_the_structures_mesh": 0.0, "parting_C5–H6_Å": 1.82, "bonded": "O to 1 Al; C to 1 Al and 1 Cu; H to 1 Cu"}, "after": {"eV_against_the_top_on_the_structures_mesh": -0.35, "parting_C5–H6_Å": 2.85, "bonded": "O to 1 Al; C to 1 Al and 1 Cu; H to 1 Al and 1 Cu"}}, "at_the_top": {"bonds_to_the_slab_Å": {"O1–Al(s)": [1.85], "C5–Al(s)": [2.07], "C5–Cu(s)": [2.2], "H6–Cu(s)": [1.57]}, "own_bonds_Å": {"O1–C2": 1.33, "C2–C3": 1.36, "C3–C5": 1.46, "C5–C7": 1.49, "C7–F8": 1.38, "C7–F9": 1.37, "C7–F10": 1.36, "C2–C11": 1.51, "C11–F12": 1.36, "C11–F13": 1.37, "C11–F14": 1.35}, "bader_charge_e": -2.0, "bader_charges_e": {"O1": -1.33, "C2": 0.59, "C3": -0.01, "C5": -0.62, "C7": 1.64, "F8": -0.69, "F9": -0.63, "F10": -0.63, "C11": 1.72, "F12": -0.62, "F13": -0.65, "F14": -0.63}, "work_function_eV": {"clean": 4.58, "with_it": 4.95}, "d_band_centre_of_the_bonded_atoms_when_clean_eV": -3.3, "largest_move_of_a_slab_atom_Å": 0.37, "wavenumbers_cm-1": "918i 27 34 37 49 61 88 115 118 148 181 222 257 276 339 375 450 465 497 501 544 568 596 612 653 664 701 811 828 909 992 1017 1031 1068 1113 1121 1181 1247 1326 1551 1613 3095", "structure_Å": "O1 0.00 0.00 1.22; C2 0.14 -0.76 2.31; C3 -0.75 -1.74 2.59; H4 -0.67 -2.33 3.51; C5 -1.87 -1.91 1.68; H6 -1.62 -3.65 1.17; C7 -3.12 -2.27 2.42; F8 -4.16 -2.66 1.60; F9 -2.97 -3.30 3.30; F10 -3.60 -1.22 3.14; C11 1.27 -0.37 3.23; F12 1.16 0.93 3.61; F13 2.50 -0.48 2.62; F14 1.31 -1.13 4.34; Al(s) -1.56 -0.38 0.32; Cu(s) -1.66 -2.96 -0.24"}}, "notes": ["Whatever has over nine atoms other than H is in a wider cell than the rest. Each energy is taken against its own cell's clean slab.", "No barrier was sought between the gas and its adsorbed state."], "doubts": ["Some of these results are doubtful; see the notes after them."], "notes_on_the_results": {"doubts": ["CF3CHCHC(CF3)O* moves an atom of the slab by 0.97 Å, so it doesn't simply lie on the face as that was cut."]}, "run_times": ["a search for a fragment's poses with the learned potential PET-MAD (110 atoms): 994 s on 16 vCPUs (AMD EPYC).", "a search for a step's saddles with the learned potential PET-MAD (110 atoms): 656 s on 16 vCPUs (Intel Xeon).", "rev-vdW-DF2 search for a saddle and its ends in our DFT code, with the learned potential PET-MAD choosing the steps, 2 runs (110 atoms): 1,207 to 1,240 s each on 16 vCPUs (AMD EPYC, Intel Xeon).", "rev-vdW-DF2 relaxation of a slab in our DFT code (96 atoms): 142 s on 16 vCPUs (Intel Xeon).", "rev-vdW-DF2 single point on a slab in our DFT code, with a search for lower electronic states, 3 runs (96 to 110 atoms): 40 to 208 s each on 16 vCPUs (Intel Xeon).", "r²SCAN+rVV10 single point on a slab in our DFT code, with a search for lower electronic states, 2 runs (96 to 110 atoms): 136 to 287 s each on 16 vCPUs (Intel Xeon).", "optB88-vdW single point on a slab in our DFT code, with a search for lower electronic states, 2 runs (96 to 110 atoms): 31 to 67 s each on 16 vCPUs (AMD EPYC).", "RPBE single point on a slab in our DFT code, with a search for lower electronic states, 2 runs (96 to 110 atoms): 27 to 34 s each on 16 vCPUs (AMD EPYC).", "searches for saddles and their ends with a learned potential, and not DFT (110 atoms): 16 s on one shared H100.", "rev-vdW-DF2 force constants of an adsorbate by finite differences in our DFT code, 3 runs (110 atoms): 543 to 2,333 s each on 16 vCPUs (AMD EPYC, Intel Xeon)."]}